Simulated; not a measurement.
{"material": "amorphous Nb₀.₆Si₀.₄O₂.₃ on GaN", "family": "amorphous insulators on GaN and silicon carbide", "design": {"channel": "GaN", "host": "Nb", "guest": "Si", "share": 0.4, "nitrogen": 0}, "what": "one cell of amorphous Nb₀.₆Si₀.₄O₂.₃", "formula": "Nb18O69Si12", "method": "Quenched from the melt with the learned potential PET-MAD, which also gave the vibrations, and relaxed with its cell in r²SCAN (our DFT code). The gap with vibrations is from one snapshot, so its difference from the gap at rest is noisy. A gap is at Γ. It passes over one filled level for every 20 anions, and up to as many empty ones that are spread over fewer than ten atoms. The number of empty levels that are passed over is 0 in r²SCAN, 0 in HSE06, and in dielectric-dependent PBE0 0 at rest and 1 in the snapshot. So those four gaps may not all end on the same level. With no empty level passed over in each, and the same filled ones, the gaps would be 3.55, 4.61, 6.08 and 5.90 eV. Our DFT code is version 0.2.0, and VASP is version 6.6.1, in our patched build r10. PET-MAD gives forces in two ways, as the gradient of its energy and by a quicker direct prediction, which needn't agree with it. This cell was quenched with the gradient, and the glasses in the method's own check against measurements with the direct forces. The optical permittivity is from r²SCAN in VASP.", "check_against_measurements": {"summary": "Barriers for holes were compared with 18 photoemission values from three groups, mostly of simple oxides on GaN. A change of insulator within one group's values was 0.63 eV off, against 1.03 eV for predicting no change, but among the metal oxides alone it was hardly better than predicting no change. Barriers for electrons failed the same check (1.6 eV off, no better than no change), and oxynitrides, the interface's own dipole and the other properties are unchecked.", "properties": {"barrier for holes": {"bar": "missed, with an error in a change of 0.63 eV, where 0.5 was allowed and predicting no change gives 1.03", "least_change_taken_as_resolved": "0.65 eV"}}, "failed": {"barrier for electrons": "an error in a change of 1.63 eV, against a bar of 0.50 and 1.60 for predicting no change"}}, "known_limit": "Against 12 measured cases on GaN and SiC, ten of this method's conduction edges were within about 0.8 eV, as often high as low. MgO's was about 3 eV too low, and that of an oxide of Al and Ti 1.5 eV too high. So a change in the barrier for electrons between insulators was no better than predicting none.", "caveats": ["By our own rule, a cell is partly crystallised if its cations' strongest Bragg peak is over half a perfect crystal's. Glassy ones have 0.15 to 0.4 of it, and some lie between.", "The hybrid's gaps of these glasses can miss those of real films by about 2 eV either way. Silica's is 9.9 eV against a measured 8.9 (Afanas'ev and Stesmans, 2000), and MgO's barriers on GaN are 2.3 eV for holes and 0.1 for electrons, against a measured 1.2 and 2.8 (Supardan and colleagues, 2019)."], "quench_ps": 13.8, "partly_crystallised": false, "density_g_cm3": 3.114, "optical_permittivity_zz": 3.078, "gap_ev": {"r2scan": 3.553, "hse06": 4.607, "dielectric_dependent_pbe0": 6.077, "dielectric_dependent_pbe0_with_vibrations": 6.053}, "cations": {"Nb": {"anions_around": 5.222, "median_bond_angstrom": 1.931}, "Si": {"anions_around": 4.0, "median_bond_angstrom": 1.623}}, "largest_force_left_ev_angstrom": 0.042, "structure_from_learned_potential": {"lattice_angstrom": [[11.938, 0.0, 0.0], [0.0, 11.938, 0.0], [0.0, 0.0, 11.938]], "sites_fractional": [["Nb", 0.8221, 0.8241, 0.3144], ["O", 0.8324, 0.9094, 0.9175], ["O", 0.1761, 0.8787, 0.1849], ["O", 0.5345, 0.018, 0.6887], ["Nb", 0.7422, 0.7757, 0.8679], ["Si", 0.588, 0.1179, 0.6149], ["Si", 0.2492, 0.3777, 0.0869], ["Nb", 0.3529, 0.6242, 0.9713], ["O", 0.5588, 0.6359, 0.1545], ["O", 0.1632, 0.8563, 0.8437], ["O", 0.8147, 0.3265, 0.6195], ["Si", 0.7046, 0.3809, 0.2441], ["O", 0.2913, 0.6131, 0.8286], ["O", 0.4333, 0.4885, 0.291], ["O", 0.8951, 0.5376, 0.8628], ["Si", 0.1219, 0.7796, 0.9455], ["Si", 0.4626, 0.6143, 0.251], ["O", 0.5321, 0.1393, 0.4965], ["Nb", 0.0257, 0.9817, 0.5056], ["O", 0.7495, 0.5088, 0.2615], ["O", 0.7136, 0.3256, 0.3696], ["O", 0.9704, 0.4804, 0.2778], ["O", 0.5725, 0.2313, 0.6873], ["O", 0.5691, 0.9469, 0.0028], ["O", 0.364, 0.0296, 0.3655], ["Nb", 0.3042, 0.8964, 0.4886], ["O", 0.6751, 0.6309, 0.8501], ["O", 0.8906, 0.9094, 0.195], ["Si", 0.9609, 0.6389, 0.7997], ["Nb", 0.1674, 0.5164, 0.771], ["Nb", 0.9139, 0.9558, 0.0425], ["O", 0.3661, 0.3367, 0.1404], ["O", 0.8782, 0.3428, 0.9553], ["O", 0.4535, 0.7561, 0.9869], ["Nb", 0.7408, 0.4118, 0.5048], ["Nb", 0.5682, 0.8369, 0.3674], ["O", 0.0783, 0.4219, 0.8681], ["Nb", 0.5127, 0.9617, 0.8351], ["O", 0.9668, 0.129, 0.5273], ["O", 0.871, 0.7352, 0.7748], ["Nb", 0.2185, 0.7484, 0.2256], ["O", 0.4874, 0.8527, 0.2142], ["O", 0.0663, 0.9416, 0.6486], ["O", 0.1818, 0.087, 0.8087], ["O", 0.6643, 0.2537, 0.9759], ["O", 0.0589, 0.6715, 0.89], ["Si", 0.6209, 0.5223, 0.9087], ["O", 0.1541, 0.97, 0.43], ["O", 0.3527, 0.657, 0.1787], ["O", 0.7094, 0.7627, 0.0194], ["O", 0.4923, 0.5445, 0.9485], ["O", 0.4604, 0.8673, 0.4846], ["Si", 0.864, 0.5485, 0.324], ["O", 0.1031, 0.6358, 0.2075], ["O", 0.9166, 0.8988, 0.4294], ["Si", 0.964, 0.4479, 0.939], ["Nb", 0.546, 0.2793, 0.8359], ["O", 0.7099, 0.813, 0.4348], ["O", 0.7824, 0.3201, 0.1508], ["O", 0.5999, 0.994, 0.346], ["O", 0.2897, 0.0234, 0.6014], ["O", 0.0254, 0.845, 0.0165], ["O", 0.5478, 0.1228, 0.1748], ["O", 0.223, 0.727, 0.0205], ["O", 0.2599, 0.0481, 0.0279], ["O", 0.2577, 0.8205, 0.6142], ["Si", 0.0607, 0.5096, 0.18], ["O", 0.8449, 0.5228, 0.4564], ["Nb", 0.4877, 0.1084, 0.3458], ["Nb", 0.2189, 0.9529, 0.7241], ["O", 0.2759, 0.4907, 0.0153], ["Nb", 0.8567, 0.1741, 0.6355], ["O", 0.0403, 0.5895, 0.6994], ["Nb", 0.5646, 0.7855, 0.0973], ["O", 0.2243, 0.4328, 0.6717], ["O", 0.9962, 0.4993, 0.0604], ["O", 0.4084, 0.3093, 0.8617], ["Si", 0.4531, 0.3644, 0.2402], ["O", 0.7017, 0.4705, 0.0071], ["O", 0.5807, 0.3711, 0.193], ["Si", 0.7583, 0.3469, 0.0194], ["O", 0.1607, 0.4176, 0.1832], ["O", 0.5054, 0.6856, 0.3569], ["O", 0.6171, 0.42, 0.8193], ["O", 0.8831, 0.6817, 0.3053], ["O", 0.7694, 0.0583, 0.074], ["O", 0.6893, 0.8154, 0.23], ["O", 0.9013, 0.1488, 0.7692], ["Nb", 0.6243, 0.0945, 0.0473], ["O", 0.7228, 0.0942, 0.6049], ["O", 0.1928, 0.2774, 0.0142], ["Nb", 0.1611, 0.1272, 0.9633], ["O", 0.2618, 0.7812, 0.376], ["O", 0.013, 0.0755, 0.0151], ["O", 0.5417, 0.1139, 0.8912], ["O", 0.4448, 0.2645, 0.3288], ["O", 0.3679, 0.9297, 0.8125], ["O", 0.623, 0.8492, 0.7999], ["O", 0.6215, 0.4727, 0.5525]]}, "structure_after_r2scan": {"lattice_angstrom": [[11.453, -0.373, -0.523], [-0.373, 12.535, -0.138], [-0.523, -0.138, 11.601]], "sites_fractional": [["Nb", 0.8068, 0.838, 0.2978], ["O", 0.8051, 0.8912, 0.9018], ["O", 0.2028, 0.8729, 0.1253], ["O", 0.5742, 0.0092, 0.6827], ["Nb", 0.7149, 0.748, 0.8595], ["Si", 0.6115, 0.1266, 0.6343], ["Si", 0.2366, 0.377, 0.0964], ["Nb", 0.3372, 0.5973, 0.9663], ["O", 0.5729, 0.6531, 0.1826], ["O", 0.163, 0.8557, 0.8365], ["O", 0.902, 0.347, 0.6412], ["Si", 0.7317, 0.3946, 0.2718], ["O", 0.2704, 0.5801, 0.81], ["O", 0.4584, 0.484, 0.2979], ["O", 0.8732, 0.5381, 0.8691], ["Si", 0.1158, 0.7659, 0.9192], ["Si", 0.4609, 0.6042, 0.2507], ["O", 0.5914, 0.1403, 0.4968], ["Nb", 0.01, 0.0042, 0.5], ["O", 0.7577, 0.5224, 0.2608], ["O", 0.7705, 0.371, 0.4067], ["O", 0.9876, 0.5221, 0.2808], ["O", 0.5314, 0.2094, 0.6946], ["O", 0.568, 0.9341, 0.9987], ["O", 0.3662, 0.0447, 0.3834], ["Nb", 0.2933, 0.9126, 0.4842], ["O", 0.6505, 0.604, 0.8513], ["O", 0.9033, 0.8977, 0.1793], ["Si", 0.9231, 0.6223, 0.7789], ["Nb", 0.1264, 0.5062, 0.7425], ["Nb", 0.9185, 0.9294, 0.0247], ["O", 0.3636, 0.3406, 0.1474], ["O", 0.8681, 0.3487, 0.9638], ["O", 0.4488, 0.7324, 0.9734], ["Nb", 0.831, 0.4581, 0.5461], ["Nb", 0.5363, 0.8305, 0.3701], ["O", 0.0537, 0.4246, 0.8555], ["Nb", 0.529, 0.9485, 0.8224], ["O", 0.9748, 0.1452, 0.5404], ["O", 0.8347, 0.7147, 0.7588], ["Nb", 0.2595, 0.7671, 0.1963], ["O", 0.4462, 0.8275, 0.2023], ["O", 0.0457, 0.9514, 0.6432], ["O", 0.195, 0.0804, 0.8119], ["O", 0.6594, 0.2463, 0.9998], ["O", 0.054, 0.6671, 0.8321], ["Si", 0.6041, 0.4998, 0.9178], ["O", 0.1339, 0.9841, 0.4222], ["O", 0.3532, 0.6217, 0.1512], ["O", 0.7011, 0.746, 0.0191], ["O", 0.48, 0.526, 0.9644], ["O", 0.4515, 0.8657, 0.4967], ["Si", 0.8774, 0.5833, 0.3198], ["O", 0.1366, 0.6533, 0.2003], ["O", 0.8769, 0.9352, 0.4166], ["Si", 0.9526, 0.453, 0.9399], ["Nb", 0.5276, 0.2522, 0.8518], ["O", 0.6888, 0.7895, 0.4072], ["O", 0.8034, 0.3348, 0.1757], ["O", 0.5746, 0.9763, 0.3524], ["O", 0.2906, 0.0282, 0.607], ["O", 0.0092, 0.8123, 0.9861], ["O", 0.5652, 0.1128, 0.1888], ["O", 0.2173, 0.7054, 0.994], ["O", 0.269, 0.087, 0.0444], ["O", 0.2293, 0.8347, 0.5967], ["Si", 0.0799, 0.5327, 0.1837], ["O", 0.8799, 0.578, 0.458], ["Nb", 0.4997, 0.112, 0.3524], ["Nb", 0.2118, 0.9569, 0.7228], ["O", 0.2561, 0.4693, 0.0025], ["Nb", 0.9093, 0.204, 0.6725], ["O", 0.9666, 0.554, 0.6701], ["Nb", 0.5584, 0.7791, 0.0922], ["O", 0.1655, 0.4218, 0.6387], ["O", 0.0071, 0.5139, 0.0571], ["O", 0.3864, 0.256, 0.8889], ["Si", 0.4644, 0.36, 0.2542], ["O", 0.6951, 0.4598, 0.0218], ["O", 0.5989, 0.3581, 0.2225], ["Si", 0.7559, 0.3465, 0.0407], ["O", 0.1686, 0.4356, 0.196], ["O", 0.4537, 0.685, 0.359], ["O", 0.5838, 0.3959, 0.8319], ["O", 0.8762, 0.7077, 0.2847], ["O", 0.7836, 0.0505, 0.069], ["O", 0.6754, 0.8684, 0.2038], ["O", 0.9942, 0.186, 0.802], ["Nb", 0.6338, 0.0806, 0.0553], ["O", 0.7509, 0.1496, 0.6776], ["O", 0.1584, 0.278, 0.0305], ["Nb", 0.1567, 0.1357, 0.9609], ["O", 0.256, 0.8199, 0.3501], ["O", 0.0213, 0.0451, 0.0008], ["O", 0.5617, 0.0962, 0.8904], ["O", 0.4508, 0.2593, 0.3374], ["O", 0.3752, 0.9285, 0.8], ["O", 0.5907, 0.8138, 0.7854], ["O", 0.7134, 0.4947, 0.6127]]}, "run_times": ["r²SCAN and HSE06 on the channel's crystal in our DFT code (4 atoms): 11 s on 16 vCPUs (Intel Xeon).", "melt and quench of the insulator on the channel with PET-MAD, 10 runs (286 atoms): 634 to 1,940 s each on 16 vCPUs (AMD EPYC, Intel Xeon).", "r²SCAN relaxation of the stack in our DFT code, 10 runs (376 atoms): 416 to 824 s each on 16 vCPUs (AMD EPYC, Intel Xeon).", "melt, quench and vibrations of the glass with PET-MAD, on its energy's gradient, 6 runs (99 atoms): 3,130 to 3,443 s each on 4 vCPUs (AMD EPYC).", "r²SCAN relaxation of the glass in our DFT code, 6 runs (99 atoms): 164 to 548 s each on 16 vCPUs (AMD EPYC, Intel Xeon).", "levels of the glass in our DFT code, once with HSE06 and twice with dielectric-dependent PBE0, 6 runs (99 atoms): 202 to 544 s each on 16 vCPUs (AMD EPYC, Intel Xeon)."]}